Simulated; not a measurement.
{"formula": "YAlGeO5", "space_group": "Pbam", "property": "electric field gradients and quadrupole couplings", "method": {"name": "r²SCAN", "program": "dft", "known_error": "In our tests on 74 crystals, 83 quadrupole couplings of various elements lay typically 10% from the measured ones, and within 25% four times in five, though small ones can be far off."}, "notes": ["The gradients are for atoms at rest. Vzz is the tensor's principal value of largest size. A coupling is the size of eQVzz/h, for the isotope's tabulated quadrupole moment Q (Stone, IAEA, INDC(NDS)-0833, 2021). A site's number counts its element's sites in the structure's order.", "The remaining notes are on the crystal's structure and ground state.", "The gap in r²SCAN is typically 20 to 30% too narrow, by our tests."], "caution": "Some of these results are doubtful; see the notes after them.", "structure": {"cell": {"a": 7.242, "b": 8.335, "c": 5.611}, "sites": [["Y", "4g", 0.1427, 0.3261, 0], ["Al", "4e", 0, 0, 0.2497], ["Ge", "4h", 0.1194, 0.6441, 0.5], ["O", "4f", 0, 0.5, 0.2861], ["O", "4g", 0.1614, 0.0534, 0], ["O", "4h", 0.1542, 0.0692, 0.5], ["O", "8i", 0.1058, 0.7874, 0.2545]], "relaxed_in": "r²SCAN", "starting_structure": "a calculated one from the Materials Project"}, "values": {"sites": {"Y": {"Vzz_1e21_V_per_m2": 6.74, "asymmetry": 0.83}, "Al": {"Vzz_1e21_V_per_m2": 1.09, "asymmetry": 0.53, "Vzz_axis": "towards a neighbouring O", "isotope": "27Al", "quadrupole_coupling_size_MHz": 3.87, "highest_NQR_line_MHz": 1.11}, "Ge": {"Vzz_1e21_V_per_m2": 4.21, "asymmetry": 0.23, "isotope": "73Ge", "quadrupole_coupling_size_MHz": 20.0, "highest_NQR_line_MHz": 3.31}, "O1": {"Vzz_1e21_V_per_m2": -4.77, "asymmetry": 0.7, "isotope": "17O", "quadrupole_coupling_size_MHz": 2.95, "highest_NQR_line_MHz": 0.821}, "O2": {"Vzz_1e21_V_per_m2": -1.74, "asymmetry": 0.92, "isotope": "17O", "quadrupole_coupling_size_MHz": 1.07, "highest_NQR_line_MHz": 0.288}, "O3": {"Vzz_1e21_V_per_m2": 9.62, "asymmetry": 0.62, "isotope": "17O", "quadrupole_coupling_size_MHz": 5.96, "highest_NQR_line_MHz": 1.68}, "O4": {"Vzz_1e21_V_per_m2": 8.12, "asymmetry": 0.36, "isotope": "17O", "quadrupole_coupling_size_MHz": 5.03, "highest_NQR_line_MHz": 1.47}}}, "ground_state": {"method": "r²SCAN", "program": "dft", "energy_above_hull_meV_per_atom": 0, "magnetic_order": "none"}, "notes_on_the_results": {"notes": ["By Löwdin's projections, Al's p orbital along the axis of Vzz holds 0.44 electrons, and the two across it 0.43 each on average. These counts move charge from anions to cations, so they compare only between sites with like neighbours, and to about 0.03 electron. In our tests an imbalance of under 0.2 electron followed the gradient poorly.", "Where the asymmetry is near 1, Vzz's sign and axis say little."]}, "run_times": {"this_property": ["r²SCAN single point with electric field gradients (32 atoms, 120 k-points): 9 s on 16 vCPUs (AMD EPYC).", "r²SCAN single point (32 atoms, 120 k-points): 13 s on 16 vCPUs (AMD EPYC).", "Together these used 5.9 vCPU-minutes."]}}